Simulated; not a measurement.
{"formula": "CoPt4", "space_group": "R-3m", "property": "electric field gradients and quadrupole couplings", "method": {"name": "r²SCAN", "program": "dft", "known_error": "These runs use the DFT code's usual PAW data, as the ground state did."}, "notes": ["The gradients are for atoms at rest. Vzz is the tensor's principal value of largest size. A coupling is the size of eQVzz/h, for the isotope's tabulated quadrupole moment Q (Stone, IAEA, INDC(NDS)-0833, 2021). A site's number counts its element's sites in the structure's order.", "Spin–orbit coupling is left out, which can move the gradients at and beside Pt. In our tests it moved some heavy elements' by next to nothing, and Bi's in Bi₂Se₃ by over half.", "The gradients are those of the magnetic state, whose order, uneven filling of the orbitals or slight distortion can give a site a gradient or an asymmetry that the structure's symmetry forbids. Where it makes a site's atoms differ, the largest is given. An NQR line leaves out the hyperfine field of that order, which would split it.", "The remaining notes are on the crystal's structure and ground state.", "r²SCAN puts the magnetic metals Cr, Fe and Co too low in energy beside many of their compounds, so one that has been made can seem unstable, most of all where that element is among its competing phases.", "r²SCAN can give a metal moments that are too large, or that the real one lacks, and can choose the wrong order."], "caution": "Some of these results are doubtful; see the notes after them.", "values": {"sites": {"Co": {"Vzz_1e21_V_per_m2": 1.24, "asymmetry": 0.0, "isotope": "59Co", "quadrupole_coupling_size_MHz": 12.6, "highest_NQR_line_MHz": 2.69}, "Pt1": {"Vzz_1e21_V_per_m2": -3.09, "asymmetry": 0.0, "Vzz_axis": "along c"}, "Pt2": {"Vzz_1e21_V_per_m2": 3.78, "asymmetry": 0.0, "Vzz_axis": "along c"}}}, "structure": {"cell": {"a": 2.734, "c": 33.827}, "sites": [["Co", "3a", 0, 0, 0], ["Pt", "6c", 0, 0, 0.2015], ["Pt", "6c", 0, 0, 0.3945]], "relaxed_in": "r²SCAN", "starting_structure": "a calculated one from the Alexandria database"}, "ground_state": {"method": "r²SCAN", "program": "dft", "energy_above_hull_meV_per_atom": 54, "magnetic_order": "antiferromagnetic", "kind_of_order_is_decided_in_this_method": false}, "notes_on_the_results": {"notes": ["At Pt1, a coarser mesh of k-points changes the gradient by 11%.", "By Löwdin's projections in the DFT code, Pt1's d orbitals hold 8.97 electrons, and dxy + dx²−y² − (dxz + dyz)/2 − dz² is −0.16, with z along the axis of Vzz; Pt2's d orbitals hold 8.97 electrons, and dxy + dx²−y² − (dxz + dyz)/2 − dz² is −0.06, with z along the axis of Vzz. These counts move charge from anions to cations, so they compare only between sites with like neighbours, and to about 0.03 electron. A positive imbalance makes Vzz more positive, but uneven p orbitals, which aren't counted, often outweigh it.", "The gradient at Pt1 and Pt2 is what is left of large parts that cancel.", "At Co, a coarser mesh of k-points may change the gradient by up to a quarter, or by 0.04 × 10²¹ V/m² where it is small.", "We haven't compared a gradient at Pt1 and Pt2 with measurement, so the known error doesn't cover it.", "The remaining notes are on the crystal's structure and ground state.", "Another structure of this formula, one from Alexandria in space group I4/mmm, lies 21 meV per atom below the crystal.", "The magnetic order is undecided, since the lowest states are too close to rank with confidence."]}, "run_times": {"this_property": ["r²SCAN single point with electric field gradients (10 atoms, 2,700 k-points, spin-polarised): 1.9 min on 16 vCPUs (Intel Xeon).", "r²SCAN single point with electric field gradients on a coarser k-mesh as a check (10 atoms, 1,369 k-points, spin-polarised): 54 s on 16 vCPUs (Intel Xeon).", "r²SCAN single point (10 atoms, 784 k-points, spin-polarised): 17 s on 16 vCPUs (AMD EPYC).", "Together these used 49 vCPU-minutes."]}}